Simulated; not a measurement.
{"formula": "Lu5Si3", "space_group": "P6_3/mcm", "property": "relaxed structure and ground state", "method": {"name": "SCAN", "program": "VASP 6.6.1", "in_general": "The crystal is relaxed with density functional theory in VASP, a plane-wave PAW code, using SCAN, a meta-GGA functional, with spin. DFT starts from a learned potential's guess (PET-MAD or PET-OMat) where that lies near the starting structure, and from the starting structure too where the guess goes far. A few collinear magnetic orders are tried wherever a moment survives, and the relaxation keeps the starting symmetry unless such an order lowers it. All this is at 0 K, for perfectly ordered crystals, without zero-point energy, spin–orbit coupling, a Hubbard U or long-range dispersion forces. VASP gives the energies, forces and stresses, and our own optimiser moves the atoms and the cell, with the stress corrected for the finite cutoff."}, "structure": {"cell": {"a": 8.149, "c": 6.086}, "sites": [["Lu", "4d", "1/3", "2/3", 0], ["Lu", "6g", 0.2415, 0, 0.25], ["Si", "6g", 0.6052, 0, 0.25]], "relaxed_in": "SCAN", "starting_structure": "a measured one from the Crystallography Open Database", "before_relaxation": {"space_group": "P6_3/mcm", "cell": {"a": 8.2, "c": 6.142}, "sites": [["Lu", "4d", "1/3", "2/3", 0], ["Lu", "6g", 0.2412, 0, 0.25], ["Si", "6g", 0.6045, 0, 0.25]]}}, "values": {"volume_Å3_per_atom": 21.88, "density_g_per_cm3": 9.1, "formation_energy_eV_per_atom": -0.73, "band_gap_eV": 0.0, "magnetic_order": "none"}, "measured": ["Measured at an unlisted temperature: a = 8.200 Å and c = 6.142 Å (Zeitschrift für Naturforschung B 59, 969, 2004; COD 7222809). The relaxed volume is 2.1% smaller. In the measured cell, the relaxed fractional coordinates put every atom within 0.01 Å of its measured place."], "notes_on_the_results": {"notes": ["Relaxed Lu₅Si₃: space group P6_3/mcm, 16 atoms in the primitive cell, 21.88 Å³ per atom, 9.10 g/cm³", "Neighbours: Lu1 has 6 Si at 2.93 Å and 8 Lu (2 at 3.04 and 6 at 3.51 Å). Lu2 has 5 Si (2 at 2.81, 1 at 2.96 and 2 at 3.29 Å) and 10 Lu (2 at 3.41, 4 at 3.51 and 4 at 3.62 Å). Si has 9 Lu at 2.81 to 3.29 Å. The shortest Si–Si distance is 3.49 Å.", "Formation energy: −0.730 eV per atom, from hcp Lu (space group P6_3/mmc, ferromagnetic in SCAN, unlike the real metal) and Si (space group Fd-3m).", "Magnetism: no moments. No lower state came from starting with parallel spins.", "Band gap (SCAN): none, so it is a metal. The density of states at the Fermi level, averaged over about 0.1 eV, is 0.48 per eV per atom."]}, "run_times": {"this_calculation": ["The learned potential PET-MAD, first guess at the structure, which DFT may not use (16 atoms): 11 s on 4 vCPUs (AMD EPYC).", "VASP, SCAN single point, 2 runs (16 atoms, light settings): 10 min (3×3×3 k-mesh, spin-polarised) and 12 min (96 k-points) on 4 vCPUs (Intel Xeon).", "VASP, SCAN single point, 2 runs (16 atoms): 5.8 min (175 k-points) and 7.7 min (96 k-points, spin-polarised, light settings) on 16 vCPUs (AMD EPYC).", "The learned potential PET-OMat, finite-difference Hessian to precondition DFT's relaxation (16 atoms): 10 s on 4 vCPUs (AMD EPYC).", "VASP, SCAN relaxation (16 atoms, 80 k-points, 8 steps): 37 min on 16 vCPUs (AMD EPYC).", "VASP, SCAN single point with band energies (16 atoms, 175 k-points, bands at 64 k-points): 19 min on 16 vCPUs (AMD EPYC).", "Together these used 20 vCPU-hours."]}}